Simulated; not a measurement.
{"formula": "Ac5As2O10Cl", "space_group": "C2/m", "property": "relaxed structure and formation energy", "method": {"name": "r²SCAN", "program": "dft", "known_error": "On oxides and halides in our tests, it missed measured formation enthalpies by 0.07 eV per atom and volumes by 1% on average."}, "notes": ["A learned potential took the relaxation's first steps, and DFT finished it. No distortion of lower symmetry was looked for, except any that an order of spins or orbitals brings, so the crystal may be unstable against one.", "The values with spin–orbit coupling rest on a further run, with no atom moved. All the others leave it out.", "The hull is built from a list of measured and predicted phases of these elements, in the same method. Most of those were relaxed by a learned potential and then loosely by DFT, which in a few left the potential's cell as it was.", "A label such as Ac1 counts that element's sites, in the structure's order.", "The formation energy is relative to fcc Ac, black As (not its usual form), O₂ molecules and Cl₂ molecules.", "Our list of phases has no other structure of this formula, so none was compared.", "Actinium has no stable isotope, so this crystal is radioactive.", "The gap in r²SCAN is typically 20 to 30% too narrow, by our tests."], "structure": {"cell": {"a": 13.208, "b": 5.905, "c": 9.631, "beta": 118.27}, "sites": [["Ac", "2a", 0, 0, 0], ["Ac", "4i", 0.246, 0, 0.8604], ["Ac", "4i", 0.4954, 0, 0.7035], ["As", "4i", 0.2191, 0, 0.3834], ["O", "4i", 0.3501, 0, 0.3758], ["O", "8j", 0.1197, 0.2555, 0.9179], ["O", "8j", 0.1444, 0.2282, 0.2518], ["Cl", "2c", 0, 0, 0.5]], "relaxed_in": "r²SCAN", "before_relaxation": {"source": "a guess, made by putting other elements into another crystal's structure, and relaxing or resizing it with learned potentials", "space_group": "C2/m", "cell": {"a": 13.082, "b": 5.86, "c": 9.537, "beta": 117.74}, "sites": [["Ac", "2a", 0, 0, 0], ["Ac", "4i", 0.2462, 0, 0.8573], ["Ac", "4i", 0.4971, 0, 0.7048], ["As", "4i", 0.2176, 0, 0.3862], ["O", "4i", 0.3475, 0, 0.3728], ["O", "8j", 0.1219, 0.2559, 0.9185], ["O", "8j", 0.1413, 0.2265, 0.2497], ["Cl", "2c", 0, 0, 0.5]]}}, "values": {"formation_energy_eV_per_atom": -3.104, "energy_above_hull_meV_per_atom": 0, "cohesive_energy_eV_per_atom": 6.05, "band_gap_eV": 3.84, "gap_is_direct": false, "least_direct_gap_eV": 3.94, "density_g_per_cm3": 7.43, "volume_Å3_per_atom": 18.38, "magnetic_order": "none", "formation_energy_with_spin_orbit_eV_per_atom": -3.099, "band_gap_with_spin_orbit_eV": 3.83, "least_direct_gap_with_spin_orbit_eV": 3.94, "dimensions_of_bonding": 3, "is_polar": false, "nearest_neighbours_Å": {"As–O": 1.77, "Ac–O": 2.41, "O–Cl": 3.44}, "neighbours": {"Ac1": "8 O (4 at 2.57 and 4 at 2.64 Å) [AcO₈ cube]", "Ac2": "6 O (2 at 2.49, 2 at 2.50 and 2 at 2.71 Å) and 1 Cl at 3.45 Å [2 more O at 3.57 Å]", "Ac3": "6 O at 2.41 to 2.81 Å and 2 Cl at 3.56 Å", "As": "3 O (1 at 1.77 and 2 at 1.79 Å) [AsO₃ trigonal pyramid]", "O1": "1 As at 1.77 Å and 2 Ac at 2.49 and 2.81 Å", "O2": "4 Ac at 2.41 to 2.57 Å", "O3": "1 As at 1.79 Å and 3 Ac (1 at 2.63, 1 at 2.64 and 1 at 2.71 Å)", "Cl": "4 O at 3.44 Å and 6 Ac (2 at 3.45 and 4 at 3.56 Å)"}, "shortest_distances_of_other_pairs_Å": {"Ac–As": 3.45, "Ac–Ac": 3.96}, "lowest_mixture_of_other_formulas": [{"formula": "AcAsO3", "space_group": "P2_1/m", "share_of_atoms": 0.556, "formation_energy_eV_per_atom": -2.711, "structure_is_by_analogy": true}, {"formula": "Ac2O3", "space_group": "P-3m1", "share_of_atoms": 0.278, "formation_energy_eV_per_atom": -3.6, "structure_is_from": "the Materials Project"}, {"formula": "AcOCl", "space_group": "P4/nmm", "share_of_atoms": 0.167, "formation_energy_eV_per_atom": -3.519, "structure_is_from": "the Materials Project"}], "energy_above_that_mixture_meV_per_atom": -11}, "notes_on_the_results": {"notes": ["Through its 8 O, Ac1 shares edges with 10 Ac and 2 As. Through its 6 O and 1 Cl, Ac2 shares edges with 9 Ac, and corners with 3 Ac and 2 As. Through its 6 O and 2 Cl, Ac3 shares a face with 1 Ac, edges with 6 Ac, and corners with 6 Ac and 4 As. Through its 3 O, As shares an edge with 1 Ac, and corners with 6 Ac.", "The relaxed crystal is itself among the listed phases, one built by analogy with a form of Pr₅As₂O₁₀Cl.", "No moments survive from a start with parallel spins.", "The band gap is indirect, from the zone-boundary point k = (0.5, 0.5, 0) to Γ. The least direct gap lies at Γ. Here k is in the reciprocal axes of the conventional cell."]}, "run_times": {"relaxation_and_ground_state": ["The learned potential PET-MAD, first guess at the structure, which DFT may not use (18 atoms): 13 s on 4 vCPUs (AMD EPYC).", "r²SCAN single point, 2 runs (18 atoms): 28 s (24 k-points) and 90 s (30 k-points, spin-polarised) on 4 vCPUs (Intel Xeon).", "r²SCAN single point (18 atoms, 120 k-points): 33 s on 16 vCPUs (Intel Xeon).", "r²SCAN relaxation (18 atoms, 30 k-points, 8 steps): 42 s on 16 vCPUs (Intel Xeon).", "r²SCAN single point with band energies, 2 runs (18 atoms, 30 k-points): 7 s (bands at 28 k-points) and 26 s (bands at 78 k-points) on 16 vCPUs.", "r²SCAN+SOC single point with band energies (18 atoms, 24 k-points, bands at 13 k-points): 42 s on 16 vCPUs (AMD EPYC).", "Together these used 49 vCPU-minutes."]}}